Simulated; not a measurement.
{"formula": "Ca3Lu4O9", "space_group": "R3", "property": "electric field gradients and quadrupole couplings", "method": {"name": "r²SCAN", "program": "dft", "known_error": "In our tests on 74 crystals, 83 quadrupole couplings of various elements lay typically 10% from the measured ones, and within 25% four times in five, though small ones can be far off."}, "notes": ["The gradients are for atoms at rest. Vzz is the tensor's principal value of largest size. A coupling is the size of eQVzz/h, for the isotope's tabulated quadrupole moment Q (Stone, IAEA, INDC(NDS)-0833, 2021). A site's number counts its element's sites in the structure's order.", "Spin–orbit coupling is left out, which can move the gradients at and beside Lu. In our tests it moved some heavy elements' by next to nothing, and Bi's in Bi₂Se₃ by over half.", "The remaining notes are on the crystal's structure and ground state.", "The gap in r²SCAN is typically 20 to 30% too narrow, by our tests."], "caution": "Some of these results are doubtful; see the notes after them.", "values": {"sites": {"Ca1": {"Vzz_1e21_V_per_m2": 1.7, "asymmetry": 0.0, "isotope": "43Ca", "quadrupole_coupling_size_MHz": 1.68, "highest_NQR_line_MHz": 0.359}, "Ca2": {"Vzz_1e21_V_per_m2": 2.9, "asymmetry": 0.0, "isotope": "43Ca", "quadrupole_coupling_size_MHz": 2.86, "highest_NQR_line_MHz": 0.612}, "Ca3": {"Vzz_1e21_V_per_m2": 4.61, "asymmetry": 0.0, "isotope": "43Ca", "quadrupole_coupling_size_MHz": 4.55, "highest_NQR_line_MHz": 0.975}, "Lu1": {"Vzz_1e21_V_per_m2": -21.4, "asymmetry": 0.0, "isotope": "175Lu", "quadrupole_coupling_size_MHz": 1804, "highest_NQR_line_MHz": 386}, "Lu2": {"Vzz_1e21_V_per_m2": -4.09, "asymmetry": 0.0, "isotope": "175Lu", "quadrupole_coupling_size_MHz": 345, "highest_NQR_line_MHz": 73.9}, "Lu3": {"Vzz_1e21_V_per_m2": 6.42, "asymmetry": 0.0, "isotope": "175Lu", "quadrupole_coupling_size_MHz": 541, "highest_NQR_line_MHz": 116}, "Lu4": {"Vzz_1e21_V_per_m2": -2.44, "asymmetry": 0.0, "isotope": "175Lu", "quadrupole_coupling_size_MHz": 206, "highest_NQR_line_MHz": 44.1}, "O1": {"Vzz_1e21_V_per_m2": 0.98, "asymmetry": 0.9, "Vzz_axis": "at 72° to its shortest bond (to Lu)", "isotope": "17O", "quadrupole_coupling_size_MHz": 0.608, "highest_NQR_line_MHz": 0.163}, "O2": {"Vzz_1e21_V_per_m2": 2.27, "asymmetry": 0.46, "Vzz_axis": "at 88° to its shortest bond (to Lu)", "isotope": "17O", "quadrupole_coupling_size_MHz": 1.41, "highest_NQR_line_MHz": 0.406}, "O3": {"Vzz_1e21_V_per_m2": 1.58, "asymmetry": 0.68, "Vzz_axis": "at 82° to its shortest bond (to Lu)", "isotope": "17O", "quadrupole_coupling_size_MHz": 0.977, "highest_NQR_line_MHz": 0.273}}}, "structure": {"cell": {"a": 5.705, "c": 24.493}, "sites": [["Ca", "3a", 0, 0, 0], ["Ca", "3a", 0, 0, 0.1749], ["Ca", "3a", 0, 0, 0.5614], ["Lu", "3a", 0, 0, 0.3054], ["Lu", "3a", 0, 0, 0.4308], ["Lu", "3a", 0, 0, 0.7431], ["Lu", "3a", 0, 0, 0.8702], ["O", "9b", 0.0246, 0.7167, 0.3701], ["O", "9b", 0.0585, 0.3444, 0.4793], ["O", "9b", 0.0575, 0.7159, 0.919]], "relaxed_in": "r²SCAN", "starting_structure": "a guess, made by putting other elements into another crystal's structure, and relaxing or resizing it with learned potentials"}, "ground_state": {"method": "r²SCAN", "program": "dft", "energy_above_hull_meV_per_atom": 96, "magnetic_order": "none"}, "notes_on_the_results": {"notes": ["By Löwdin's projections, O1's p orbital along the axis of Vzz holds 1.67 electrons, and the two across it 1.68 each on average; O2's p orbital along the axis of Vzz holds 1.66 electrons, and the two across it 1.69 each on average; O3's p orbital along the axis of Vzz holds 1.66 electrons, and the two across it 1.68 each on average. These counts move charge from anions to cations, so they compare only between sites with like neighbours, and to about 0.03 electron. In our tests an imbalance of under 0.2 electron followed the gradient poorly.", "Where the asymmetry is near 1, Vzz's sign and axis say little."]}, "run_times": {"this_property": ["r²SCAN single point with electric field gradients (16 atoms, 196 k-points): 31 s on 4 vCPUs (AMD EPYC).", "r²SCAN single point (16 atoms, 196 k-points): 40 s on 4 vCPUs (AMD EPYC).", "Together these used 4.7 vCPU-minutes."]}}